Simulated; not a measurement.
{"film": "amorphous In–Zn oxide (In:Zn = 1:3)", "defect": "one added H", "method": "Plane-wave PAW DFT in VASP 6.6.1, with the potentials In_d, Ga_d_GW, Zn, O and H, at 450 eV, in a periodic amorphous cell of about 72 metal atoms, made self-consistent at the one k-point (¼, ¼, ¼). Each run begins with a rough one in PBEsol, which in a charged cell gives a BRMIX warning, as it starts from neutral atoms. Every run is a single point at a structure that r²SCAN relaxed in our DFT code, in a cell that a learned potential had quenched. A defect's structure is a minimum from a search about one site. It needn't be the lowest there, nor its charge the stable one. The cell has one defect for about 100 O, and a uniform background cancels any charge. Its O are matched to the perfect film's by the least movement, which also names any vacant site, and a distance from the defect is from the nearest of that site and its H. r²SCAN and LAK are meta-GGAs, and HSE06 is a screened hybrid. A quadrupole coupling, as NMR sees it, is C_Q = eQV_zz/h, where V_zz is the largest principal value in size of the electric field gradient at the nucleus, with the atoms at rest and no spin. η is that tensor's asymmetry, from 0 to 1, and near 1 the sign of C_Q means little. Q is 2.85783 for ²H, −25.58 for ¹⁷O, 772 for ¹¹⁵In, 107 for ⁷¹Ga and 122 for ⁶⁷Zn, in mb (Pyykkö, Mol. Phys. 116, 1328, 2018), the last good to 8%. The cores are frozen, so their polarisation is left out. The atoms described are any H, any hydroxyl's O, the nearest metal to any H on metal and, where electrons are trapped, the nearby metal or pair of metals whose spheres gain most s electrons in r²SCAN. Beside an H, those must also match the metals that hold the electrons in our DFT code. If that leaves no O or no metal, the most changed one is added, which is that within 4 Å whose 1s level the defect moves most, up or down. In, Ga and Zn count as bonded to O within 2.65, 2.35 and 2.5 Å, and to H within 2.45, 2.2 and 2.25, and H to O within 1.3.", "film's_making": "The film is modelled by 7 cubic, periodic and stoichiometric cells of 153 atoms, with no surface and no hydrogen of their own. A learned potential cooled each from a melt, at 30 K/ps from 1,900 to 700 K, at no pressure. Most compositions were cooled more slowly, but those like this one then tend to crystallise. 3 more of this film's cells were dropped for beginning to crystallise. r²SCAN relaxed the cells to zero pressure, though a cube keeps a shear stress of about 1 GPa, and aged them: it put a vacancy (neutral, and +2) or a proton at each O, or a hydride beside each metal atom, relaxed, undid that and relaxed again, and kept any form that was over 0.04 eV lower with no O–O or metal–metal bond. A wider search can still find lower ones. A sputtered or ALD film isn't made so, and its structure may differ.", "known_errors": "Against PySCF's r²SCAN with all electrons in 11 small molecules, the gradients at In, Ga and Zn were on average 10 to 12% too small with the usual potentials, and 2 to 4% with semicore ones, which free the next s and p shells. With either they were about 4% too small at O, and 3% too large at H. In four cells of amorphous InGaZnO₄, semicore potentials raised In's by 10%, Ga's by 9% and Zn's by 4%. No value here is corrected for that. In five defects' cells with the usual potentials, a cutoff of 600 eV or four k-points moved an element's in r²SCAN by under 1% on average. No larger cell was tried, and no second code has repeated a film.", "lab_check": "Against seven measured couplings of Zn, Ga and O in crystalline oxides and hydroxides, r²SCAN's median miss was 20%, which misses our bar of 15%, LAK's 20% and HSE06's 18%. r²SCAN's were 20 to 26% too small at three Ga, 43% at the one Zn, and up to 17% too large at three O. With semicore potentials, which we tried afterwards, its median miss was 18%. We found none at In or H, or in a film.", "series": "Quadrupole couplings: added H atoms in amorphous In–Zn oxide (In:Zn = 1:3)", "cell": {"name": "cell 5, site 112", "atoms_with_no_defect": "In18 Zn54 O81", "side_Å": 12.4, "film's_density_g/cm³": 6.03}, "charge": "−1", "hydrogen_is": "H on metal", "atoms_within_4_Å_of_the_defect_or_described_below,_by_their_numbers_in_this_cell,_xyz_in_Å": "H 153: 0.00 0.00 0.00; Zn 22: -0.55 0.02 -1.52; Zn 66: 0.85 1.36 0.42; Zn 61: -0.55 -0.71 1.81; O 117: -2.19 -0.47 0.75; O 94: 0.99 -1.89 1.13; O 137: 0.13 1.17 2.24; Zn 41: 1.09 -2.19 -0.84; O 105: 1.37 0.40 -2.19; O 107: 2.60 0.54 0.47; O 114: -0.49 -1.92 -1.97; O 112: -1.96 1.26 -1.84; O 124: 0.71 2.89 -0.73; Zn 31: 3.12 -0.04 -1.29; In 4: -3.29 1.07 -0.16; In 17: 3.06 -1.38 1.52; O 79: 3.03 -2.01 -0.80; O 139: -2.29 2.86 0.75; Zn 57: 1.35 2.31 -2.63; Zn 49: -1.12 3.49 -0.85; Zn 20: -1.27 -3.52 -1.14; In 13: -1.55 2.43 2.70; O 81: -1.14 -2.34 2.98", "about_this_form": ["The perfect film here is a lower form of the cell, to which the search for this defect led.", "This form came from a search for H on metal, which usually isn't the lowest at this charge: in r²SCAN a hydroxyl beside a metal–metal bond is often lower."], "nuclei": [{"nucleus": "²H of atom 153", "is": "an H on metal", "neighbours_(and_how_many_O_each_metal_has)": "Zn at 1.62 Å (3 O), Zn at 1.66 Å (3 O), Zn at 2.02 Å (4 O); nearest O at 2.37 and 2.42 Å", "C_Q_MHz": {"r²SCAN": 0.058, "LAK": 0.059, "HSE06": 0.06}, "η": {"r²SCAN": 0.94, "LAK": 0.95, "HSE06": 0.96}}, {"nucleus": "¹⁷O of atom 117", "is": "the most changed O within 4 Å", "neighbours_(and_how_many_O_each_metal_has)": "Zn at 1.97 Å (4 O), In at 2.04 Å (4 O), In at 2.10 Å (6 O)", "from_the_defect_Å": 2.36, "in_the_perfect_film": "Zn at 2.02 Å (4 O), In at 2.09 Å (4 O), Zn at 2.17 Å (5 O), In at 2.22 Å (6 O)", "moved_from_there_Å": 0.56, "in_the_perfect_film_in_r²SCAN": {"C_Q_MHz": 2.21, "η": 0.33}, "C_Q_MHz": {"r²SCAN": 4.87, "LAK": 4.59, "HSE06": 5.1}, "η": {"r²SCAN": 0.34, "LAK": 0.36, "HSE06": 0.33}}, {"nucleus": "⁶⁷Zn of atom 22", "is": "the nearest metal to an H on metal", "neighbours": "O at 1.91, 1.99 and 2.07 Å; H at 1.62 Å; nearest metal Zn at 2.74 Å", "from_the_defect_Å": 1.62, "in_the_perfect_film": "O at 1.98, 1.98, 2.17, 2.17 and 2.25 Å; nearest metal Zn at 2.84 Å", "moved_from_there_Å": 0.41, "in_the_perfect_film_in_r²SCAN": {"C_Q_MHz": -28.6, "η": 0.31}, "C_Q_MHz": {"r²SCAN": -19.2, "LAK": 19.3, "HSE06": -19.7}, "η": {"r²SCAN": 0.97, "LAK": 1.0, "HSE06": 0.99}}], "other_atoms_within_4_Å": {"columns": "the atom (and its neighbours), its distance from the defect in Å, C_Q in MHz in the perfect film in r²SCAN, the same here in r²SCAN, LAK and HSE06, and η here in r²SCAN", "rows": ["Zn 66 (3 O and 1 H, was 3 O) 1.66 53.6 13.4 13.2 13.1 0.87", "Zn 61 (4 O and 1 H, was 4 O) 2.02 -14.0 15.4 15.7 15.5 0.13", "O 94 (InZn3) 2.42 2.29 2.44 2.37 2.52 0.78", "O 137 (InZn3) 2.53 -1.29 -0.77 -0.73 -0.89 0.88", "Zn 41 (4 O) 2.59 -26.0 -20.1 -20.3 -21.0 0.64", "O 105 (Zn4) 2.62 -2.29 -2.12 -2.09 -2.12 0.94", "O 107 (InZn3) 2.69 -2.15 -2.18 -2.09 -2.28 0.58", "O 114 (Zn4) 2.79 1.90 2.53 2.31 2.62 0.41", "O 112 (InZn2, was InZn3) 2.97 -1.36 -2.41 -2.31 -2.57 0.92", "O 124 (Zn4) 3.06 2.60 2.69 2.61 2.75 0.32", "Zn 31 (5 O) 3.37 16.4 15.8 16.2 15.9 0.06", "In 4 (6 O) 3.46 179 230 229 244 0.99", "In 17 (6 O) 3.69 -218 -229 -226 -241 0.47", "O 79 (In2Zn2) 3.72 -2.60 -2.53 2.38 -2.74 0.96", "O 139 (In2Zn2) 3.74 2.11 2.07 2.00 2.10 0.79", "Zn 57 (5 O) 3.75 19.4 -16.7 -17.1 -17.4 0.93", "Zn 49 (4 O, was 5 O) 3.76 15.7 -18.9 -19.2 -19.6 0.26", "Zn 20 (4 O) 3.91 14.3 14.7 15.1 15.1 0.74", "In 13 (6 O) 3.95 -143 -164 -162 -171 0.73", "O 81 (Zn4) 3.95 -1.54 -1.84 -1.72 -1.93 0.74"]}, "run_times": ["r²SCAN ground state, with core levels and field gradients, in VASP, 2 runs (153 to 154 atoms): 488 to 509 s each on 16 vCPUs (AMD EPYC).", "LAK ground state, with core levels and field gradients, in VASP (154 atoms): 491 s on 16 vCPUs (AMD EPYC).", "HSE06 ground state, with core levels and field gradients, in VASP (154 atoms): 2,282 s on 16 vCPUs (AMD EPYC)."]}